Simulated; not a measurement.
{"formula": "C12H12Cu2O4S4", "space_group": "P2_1/c", "property": "relaxed structure and formation energy", "method": {"name": "r²SCAN+rVV10", "program": "dft", "known_error": "On molecular and organic crystals with hydrogen in our tests, none with a Hubbard U, it put 14 formation energies 0.1 eV per atom below their measured enthalpies, and made volumes 5% too small, on average. Its competing phases and elements may have used any of our builds. Put on one zero, their energies agreed within 0.13 meV per atom in nine of ten, but about one magnetic run in fifty ended in another state."}, "notes": ["The hull is built from a list of measured and predicted phases of these elements, in the same method. Most of those were relaxed by a learned potential and then loosely by DFT, which in a few left the potential's cell as it was.", "In our tests the cohesive energies of 22 transition metals missed by 0.4 eV per atom on average, and a compound carries its elements' errors in proportion.", "The formation energy leaves out zero-point energy, which matters with so much hydrogen.", "An organic compound can lie far above the hull and still keep, since its bonds change only over high barriers.", "The groups are judged by their atoms' distances, and leave out bonds to metals.", "A label such as H1 counts that element's sites, in the structure's order.", "The formation energy is relative to fcc Cu, H₂ molecules, graphite, O₂ molecules and orthorhombic S₈.", "Our list of phases has no other structure of this formula, so none was compared.", "r²SCAN binds monovalent Cu in oxides too weakly against divalent Cu and the metal, by about 0.1 eV for each Cu atom in our test against measurement. So it makes Cu₂O unstable against CuO and Cu, though the real one is stable.", "r²SCAN+rVV10 puts Cu's and Ag's filled d levels too high, so such a compound's gap is typically 0.6 to 1.1 eV too narrow, and can close."], "values": {"formation_energy_eV_per_atom": -0.223, "energy_above_hull_meV_per_atom": 230, "cohesive_energy_eV_per_atom": 4.71, "band_gap_eV": 1.71, "gap_is_direct": false, "least_direct_gap_eV": 1.75, "density_g_per_cm3": 2.02, "volume_Å3_per_atom": 11.47, "magnetic_order": "none", "covalent_groups_of_non_metals_per_formula_unit": {"C12H12O4S4": 1}, "dimensions_of_bonding": 3, "is_polar": false, "nearest_neighbours_Å": {"H–C": 1.09, "C–O": 1.25, "C–C": 1.4, "C–S": 1.79, "Cu–O": 1.99}, "neighbours": {"Cu": "2 O at 1.99 and 2.05 Å and 2 S at 2.18 and 2.27 Å [CuO₂S₂, with angles of 95 to 125°]", "H1, H2, H3, H4, H5 and H6": "1 C at 1.09 Å", "C1 and C5": "3 H at 1.09 Å and 1 S at 1.82 Å", "C2": "2 O at 1.25 and 1.26 Å (126° apart) and 1 C at 1.51 Å", "C3 and C6": "2 C at 1.40 Å (120° apart) and 1 S at 1.79 Å", "C4": "3 C (2 at 1.40 and 1 at 1.51 Å)", "O1 and O2": "1 C at 1.25 to 1.26 Å and 1 Cu at 1.99 to 2.05 Å (C–O–Cu 125 to 134°)", "S1 and S2": "2 C at 1.79 to 1.82 Å (100 to 103° apart) and 1 Cu at 2.18 to 2.27 Å"}, "lowest_mixture_of_other_formulas": [{"formula": "H2O", "space_group": "R-3", "share_of_atoms": 0.353, "formation_energy_eV_per_atom": -1.067, "structure_is_from": "the Materials Project"}, {"formula": "C", "share_of_atoms": 0.324}, {"formula": "CuS2", "space_group": "Pnnm", "share_of_atoms": 0.176, "formation_energy_eV_per_atom": -0.214, "structure_is_from": "the Materials Project"}, {"formula": "CH4", "space_group": "I-43m", "share_of_atoms": 0.147, "formation_energy_eV_per_atom": -0.258, "structure_is_from": "the Materials Project"}], "energy_above_that_mixture_meV_per_atom": 230}, "measured": ["Measured at 100 K: a = 6.751 Å, b = 12.758 Å, c = 10.142 Å and β = 111.51° (Zhou et al., Inorganic Chemistry, 2008; COD 4306022). The relaxed volume is 4.0% smaller. In the measured cell, the relaxed fractional coordinates put every atom but H within 0.24 Å of its measured place, and every H within 0.51 Å. A measured place of H is often rough, above all where it was found with X-rays, which hardly see H and put it too near the atom that it is bonded to.", "Measured: volume 11.95 Å³/atom (100 K, diffraction)."], "structure": {"cell": {"a": 6.718, "b": 12.681, "c": 9.897, "beta": 112.32}, "sites": [["Cu", "4e", 0.0333, 0.2007, 0.0874], ["H", "4e", 0.0138, 0.0339, 0.6215], ["H", "4e", 0.0744, 0.6053, 0.1352], ["H", "4e", 0.1944, 0.064, 0.4149], ["H", "4e", 0.2547, 0.7213, 0.7613], ["H", "4e", 0.3555, 0.6153, 0.8859], ["H", "4e", 0.4621, 0.213, 0.6265], ["C", "4e", 0.0278, 0.0436, 0.3501], ["C", "4e", 0.2132, 0.1707, 0.8481], ["C", "4e", 0.2795, 0.5199, 0.4284], ["C", "4e", 0.3602, 0.0817, 0.9282], ["C", "4e", 0.3748, 0.6987, 0.8667], ["C", "4e", 0.4197, 0.602, 0.5003], ["O", "4e", 0.127, 0.2263, 0.9153], ["O", "4e", 0.1926, 0.1824, 0.7169], ["S", "4e", -0.0041, 0.541, 0.3394], ["S", "4e", 0.3256, 0.7322, 0.5116]], "relaxed_in": "r²SCAN+rVV10", "before_relaxation": {"source": "a measured one from the Crystallography Open Database", "space_group": "P2_1/c", "cell": {"a": 6.751, "b": 12.758, "c": 10.142, "beta": 111.51}, "sites": [["Cu", "4e", 0.0439, 0.2004, 0.0978], ["H", "4e", 0.0326, 0.0268, 0.6319], ["H", "4e", 0.0698, 0.5973, 0.1433], ["H", "4e", 0.1666, 0.051, 0.4062], ["H", "4e", 0.2814, 0.7454, 0.7589], ["H", "4e", 0.3314, 0.6353, 0.8402], ["H", "4e", 0.4803, 0.2173, 0.6396], ["C", "4e", 0.0179, 0.0399, 0.344], ["C", "4e", 0.2207, 0.1733, 0.8587], ["C", "4e", 0.2817, 0.5184, 0.4279], ["C", "4e", 0.3648, 0.0827, 0.9332], ["C", "4e", 0.3689, 0.7099, 0.8466], ["C", "4e", 0.4175, 0.6014, 0.4947], ["O", "4e", 0.1346, 0.2271, 0.9243], ["O", "4e", 0.2029, 0.1859, 0.73], ["S", "4e", 0.0009, 0.5364, 0.3388], ["S", "4e", 0.3211, 0.7316, 0.4958]]}}, "notes_on_the_results": {"notes": ["DFT reaches this structure both by itself and after a learned potential has taken the relaxation's first steps. No distortion of lower symmetry was looked for, except any that an order of spins or orbitals brings, so the crystal may be unstable against one.", "No moments survive from a start with parallel spins.", "The band gap is indirect, from a point near k = (0.13, 0.01, −0.52) to the zone-boundary point k = (0.5, 0, 0). The least direct gap lies at a point near k = (0.27, 0, 0.15). Here k is in the reciprocal axes of the conventional cell."]}, "run_times": {"relaxation_and_ground_state": ["The learned potential PET-MAD, first guess at the structure, which DFT may not use (68 atoms): 35 s on 4 vCPUs (AMD EPYC).", "r²SCAN+rVV10 single point, 3 runs (68 atoms): from 15 s (12 k-points, spin-polarised) to 20 s (48 k-points) on 16 vCPUs (AMD EPYC), summing to 53 s.", "r²SCAN+rVV10 relaxation, 2 runs (68 atoms, 12 k-points): 23 s (9 steps) and 37 s (12 steps) on 16 vCPUs (AMD EPYC).", "r²SCAN+rVV10 single point with band energies, 2 runs (68 atoms, 12 k-points): 23 s (bands at 35 k-points) and 30 s (bands at 69 k-points) on 16 vCPUs (AMD EPYC).", "Together these used 47 vCPU-minutes."]}}